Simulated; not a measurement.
{"formula": "TaRhGa", "space_group": "P6_3/mmc", "property": "orbital make-up of the electronic states", "method": {"name": "r²SCAN, with Löwdin's projections of the states", "program": "our DFT code", "known_error": "In our tests on 61 crystals, our DFT code and VASP agreed within 0.05 eV on a centre and 1 point on a share nine times in ten, but another choice of orbitals often changes a share by 10 to 60% of itself, and typically moves a centre by 0.1 eV, or by 0.3 for an early metal's d and 0.7 for a metal's p."}, "notes": ["Our DFT code projects the states on free atoms' orbitals, made orthogonal by Löwdin's method, and our own script averages over energy, so counts and shares are approximate.", "A shell's centre is the mean energy of the middle 80% of its filled states, over all its element's atoms, and its marks are the means around their 10% and 90% points. Its count includes its share of the bonds, so a formally empty shell has one too.", "Energies are from the Fermi level, and states are counted down to −12 eV, or −17 for Ta 5d, Ga 4s and Ga 4p. A shell may have gaps between its marks, so its centre is a mean and needn't be a level. Weight in a distant band can pull a mark far out, and the centre too.", "Densities of states are of both spins, and are converged to about 5%, except beside narrow peaks and in dips. Those at the Fermi level are averaged over about 0.1 eV, so beside a steep edge they take in its tail.", "The rest of the states lies in shells that aren't named, such as most elements' outer s, or in no orbital, as between the atoms. Most metals' empty p shells aren't projected on, so their neighbours' counts and shares take in part of that weight.", "These states are calculated without spin–orbit coupling, which would split Ta 5d."], "caution": "The crystal's structure or ground state is in some doubt; see the notes after the results.", "structure": {"cell": {"a": 4.426, "c": 5.328}, "sites": [["Ta", "2a", 0, 0, 0], ["Rh", "2c", "1/3", "2/3", 0.25], ["Ga", "2d", "1/3", "2/3", 0.75]], "relaxed_in": "r²SCAN", "starting_structure": "a calculated one from the Alexandria database"}, "values": {"filled_shells": {"Ta 5d": {"electrons_per_atom": 3.9, "centre_eV": -2.96, "lower_mark_eV": -6.3, "upper_mark_eV": -0.7}, "Rh 4d": {"electrons_per_atom": 8.3, "centre_eV": -3.31, "lower_mark_eV": -5.2, "upper_mark_eV": -1.5}, "Ga 4s": {"electrons_per_atom": 1.1, "centre_eV": -8.02, "lower_mark_eV": -9.5, "upper_mark_eV": -4.1}, "Ga 4p": {"electrons_per_atom": 2.3, "centre_eV": -3.9, "lower_mark_eV": -6.8, "upper_mark_eV": -1.2}}, "states_at_the_fermi_level_per_eV_per_atom": 0.56, "mean_states_per_eV_per_atom_in_ranges_from_the_fermi_level": {"−1.5 to 0 eV": 0.51, "−0.3 to 0 eV": 0.4, "0 to 0.3 eV": 0.6, "0 to 1.5 eV": 0.67}, "shares_at_the_fermi_level_percent": {"Ta 5d": 43, "Rh 4d": 26, "Ga 4p": 20, "Ga 4s": 4, "the rest": 7}, "states_at_the_fermi_level_per_eV_per_atom_of_its_element": {"Ta 5d": 0.73, "Rh 4d": 0.44, "Ga 4s": 0.065, "Ga 4p": 0.34}}, "ground_state": {"method": "r²SCAN", "program": "our DFT code", "energy_above_hull_meV_per_atom": 45, "magnetic_order": "none"}, "notes_on_the_results": {"notes": ["Within 1.5 eV of the Fermi level the density of states, per eV and atom and averaged over about 0.1 eV, is highest (1.06) at +1.15 eV. Within 1.5 eV of the Fermi level it is lowest (0.33) at −0.35 eV.", "The remaining notes are on the crystal's structure and ground state.", "Another structure of this formula, one from OQMD in space group P-62m, lies 18 meV per atom below the crystal."]}, "run_times": {"this_property": ["Our DFT code, r²SCAN single point with density of states (6 atoms, 567 k-points, 3,757-point k-mesh for the density of states): 25 s on 4 vCPUs (Intel Xeon)."]}}